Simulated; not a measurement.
{"formula": "LiAg2IrF8", "space_group": "P2/m", "property": "effective masses", "method": {"name": "r²SCAN+rVV10 without spin–orbit coupling or phonons, as the bare bands' conductivity masses, averaged over each edge's carriers at 300 K", "program": "The DFT code and BoltzTraP2 26.3.1", "known_error": "We have no test on magnets or on bands as narrow as its holes', whose masses depend strongly on the functional, and whose real carriers often hop as small polarons."}, "notes": ["A carrier's mass is the harmonic mean over directions.", "The distance to the next band is the least at one k-point, among the states within 0.1 eV of the edge.", "Spin–orbit coupling on its heavy atoms can change the masses markedly.", "The moments are held in their order, which a real crystal may have lost at 300 K. Another order, even of nearly the same energy, can halve or double a heavy mass.", "Values are capped at 50 mₑ. A heavier mass is only rough, and the interpolation's noise can make it far too light.", "The remaining notes are on the crystal's structure and ground state.", "The ground state's two gaps alone don't show whether spin–orbit coupling has inverted the bands.", "Without a U, the gap in r²SCAN+rVV10 of a compound with moments on an open d shell can be several times too narrow.", "The magnetic orders were compared without spin–orbit coupling, which is strong on Ir, and can change which is lowest.", "r²SCAN+rVV10 can choose the wrong magnetic order, or give one to a crystal that really has none."], "caution": "Some of these results are doubtful; see the notes after them.", "values": {"electron_mass_mₑ": 2.4, "electron_masses_by_direction_mₑ": {"along [101]": 0.8, "along b": "over 50", "at 3° from [10−1]": "over 50"}, "electron_density_of_states_mass_mₑ": 6.4, "effective_density_of_conduction_states_at_300_K_per_cm3": 4.1e+20, "distance_to_the_next_conduction_band_of_its_spin_eV": 0.14, "hole_mass_mₑ": 13, "hole_masses_by_direction_mₑ": {"along b": 7.6, "at 8° from [101]": 15, "at 11° from [10−1]": 29}, "hole_density_of_states_mass_mₑ": 16, "effective_density_of_valence_states_at_300_K_per_cm3": 1.6e+21, "distance_to_the_next_valence_band_of_its_spin_eV": 0.0}, "structure": {"cell": {"a": 4.77, "b": 6.889, "c": 5.052, "beta": 97.92}, "sites": [["Li", "1a", 0, 0, 0], ["Ag", "2l", 0.5, 0.2352, 0.5], ["Ir", "1b", 0, 0.5, 0], ["F", "2m", 0.32, 0, 0.2365], ["F", "2n", 0.3564, 0.5, 0.2473], ["F", "4o", 0.1207, 0.2933, 0.7869]], "relaxed_in": "r²SCAN+rVV10", "starting_structure": "a calculated one from the Alexandria database"}, "ground_state": {"method": "r²SCAN+rVV10", "program": "dft", "energy_above_hull_meV_per_atom": 53, "magnetic_order": "antiferromagnetic"}, "notes_on_the_results": {"notes": ["Electrons: 0.80 mₑ along [101], 87 along b and 260 at 3° from [10−1], with a harmonic mean of 2.37. Their density-of-states mass, with all bands and valleys, is 6.45 mₑ. At the edge's own wavevector, the next band of its spin lies 0.26 eV higher. Among the states within 0.1 eV of the edge, that vertical distance falls to about 0.14 eV.", "The gap of these bands, 0.22 eV, is well under HSE06's, 0.63, so their edges may be other states than the real ones, or have other shapes.", "The magnetic cell is twice as large as the crystal's primitive cell. That folds the bands, so the next band can be the same one, brought from another wavevector."]}, "run_times": {"this_property": ["r²SCAN+rVV10 single point with band energies, 5 runs (24 atoms, 120 k-points, spin-polarised): from 30 s (bands at 56 k-points) to 2.8 min (bands at 320 k-points) on 16 vCPUs (Intel Xeon), summing to 8.3 min.", "BoltzTraP2, band interpolation and Boltzmann transport (24 atoms, 14 bands, 569 irreducible k-points): 6 s on 4 vCPUs (AMD EPYC).", "Together these used 2.2 vCPU-hours."]}}